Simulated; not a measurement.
{"formula": "CuAlP2S6", "space_group": "R3", "property": "relaxed structure and formation energy", "method": {"name": "r²SCAN+rVV10", "program": "dft", "known_error": "On layered crystals in our tests, it missed measured formation enthalpies by 0.08 eV per atom and volumes by 1.9% on average. Its competing phases and elements may have used any of our builds. Put on one zero, their energies agreed within 0.13 meV per atom in nine of ten, but about one magnetic run in fifty ended in another state."}, "notes": ["A learned potential took the relaxation's first steps, and DFT finished it. No distortion of lower symmetry was looked for, except any that an order of spins or orbitals brings, so the crystal may be unstable against one.", "The hull is built from a list of measured and predicted phases of these elements, in the same method. Most of those were relaxed by a learned potential and then loosely by DFT, which in a few left the potential's cell as it was.", "In our tests the cohesive energies of 22 transition metals missed by 0.4 eV per atom on average, and a compound carries its elements' errors in proportion.", "A label such as P1 counts that element's sites, in the structure's order.", "The formation energy is relative to fcc Cu, fcc Al, black P (measured enthalpies usually start from red P or else from white P, which lies higher) and orthorhombic S₈.", "Our list of phases has no other structure of this formula, so none was compared.", "r²SCAN+rVV10 puts Cu's and Ag's filled d levels too high, so such a compound's gap is typically 0.6 to 1.1 eV too narrow, and can close."], "values": {"formation_energy_eV_per_atom": -0.546, "energy_above_hull_meV_per_atom": 3, "cohesive_energy_eV_per_atom": 3.89, "band_gap_eV": 2.51, "gap_is_direct": false, "least_direct_gap_eV": 2.55, "density_g_per_cm3": 2.9, "volume_Å3_per_atom": 19.78, "magnetic_order": "none", "dimensions_of_bonding": 2, "is_polar": true, "nearest_neighbours_Å": {"P–S": 2.03, "Cu–S": 2.2, "Al–S": 2.39}, "neighbours": {"Cu": "3 S at 2.20 Å [CuS₃, with angles of 118°]", "Al": "6 S (3 at 2.39 and 3 at 2.53 Å) [AlS₆ octahedron, angles 76 to 101°]", "P1": "3 S at 2.05 Å and 1 P at 2.18 Å", "P2": "3 S at 2.03 Å and 1 P at 2.18 Å", "S1": "1 P at 2.03 Å and 1 Al at 2.39 Å (P–S–Al 107°)", "S2": "1 P at 2.05 Å, 1 Cu at 2.20 Å (P–S–Cu 108°) and 1 Al at 2.53 Å"}, "shortest_distances_of_other_pairs_Å": {"Cu–Al": 3.75}, "lowest_mixture_of_other_formulas": [{"formula": "Al4(P2S6)3", "space_group": "C2", "share_of_atoms": 0.7, "formation_energy_eV_per_atom": -0.632, "structure_is_from": "the Materials Project"}, {"formula": "Cu3PS4", "space_group": "Pmn2_1", "share_of_atoms": 0.267, "formation_energy_eV_per_atom": -0.376, "structure_is_from": "the Materials Project"}, {"formula": "PS", "space_group": "P2_1/c", "share_of_atoms": 0.033, "formation_energy_eV_per_atom": -0.182, "structure_is_by_analogy": true}], "energy_above_that_mixture_meV_per_atom": 3}, "structure": {"cell": {"a": 5.952, "c": 19.341}, "sites": [["Cu", "3a", 0, 0, 0], ["Al", "3a", 0, 0, 0.4106], ["P", "3a", 0, 0, 0.6802], ["P", "3a", 0, 0, 0.793], ["S", "9b", 0.0055, 0.3501, 0.1514], ["S", "9b", 0.0191, 0.6426, 0.9856]], "relaxed_in": "r²SCAN+rVV10", "before_relaxation": {"source": "a calculated one, made by putting other elements into a structure from the Materials Project or the Crystallography Open Database and relaxing it with the learned potential PET-OMat", "space_group": "R3", "cell": {"a": 6.003, "c": 20.798}, "sites": [["Cu", "3a", 0, 0, 0], ["Al", "3a", 0, 0, 0.4055], ["P", "3a", 0, 0, 0.6793], ["P", "3a", 0, 0, 0.7851], ["S", "9b", 0.0068, 0.3562, 0.1419], ["S", "9b", 0.0183, 0.6413, 0.9858]]}}, "notes_on_the_results": {"notes": ["Through its 3 S, Cu shares corners with 3 Al and 3 P. Through its 6 S, Al shares corners with 3 Cu and 6 P. Through its 3 S, P1 shares corners with 3 Cu and 3 Al. Through its 3 S, P2 shares corners with 3 Al.", "The strongest bonds, judged by their lengths, form layers, and the shortest contact between those is S–S at 3.71 Å.", "The PS in the mixture lies 24 meV per atom below a measured form, which is in space group C2/c (COD 2106562).", "No moments survive from a start with parallel spins.", "The band gap is indirect, from a point near k = (0.69, −0.35, 0.14) to Γ. The least direct gap lies at Γ. Here k is in the reciprocal axes of the conventional cell."]}, "run_times": {"relaxation_and_ground_state": ["The learned potential PET-MAD, first guess at the structure, which DFT may not use (10 atoms): 11 s on 4 vCPUs (Intel Xeon).", "r²SCAN+rVV10 single point (10 atoms, 4×4×4 k-mesh, spin-polarised): 10 s on 4 vCPUs (Intel Xeon 6975P-C).", "r²SCAN+rVV10 relaxation, 2 runs (10 atoms): 15 s (200 k-points, 2 steps) and 18 s (4×4×4 k-mesh, 8 steps) on 4 vCPUs (Intel Xeon 6975P-C).", "r²SCAN+rVV10 single point with band energies, 3 runs (10 atoms, 4×4×4 k-mesh): from 8 s (bands at 30 k-points) to 24 s (bands at 47 k-points) on 4 vCPUs (Intel Xeon), summing to 49 s.", "Together these used 6.9 vCPU-minutes."]}}